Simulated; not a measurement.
{"formula": "Zn2MnAl3S8", "space_group": "R-3m", "property": "magnetocrystalline anisotropy and orbital moments", "method": {"name": "r²SCAN with spin–orbit coupling, in the projected form, by second variation, summed by tetrahedra", "program": "dft", "known_error": "On 20 ferromagnetic metals in our tests, given their measured structures and orders, it had the measured easy direction for 16 and the anisotropy constant within a factor of two for 10, but another order can reverse its sign. r²SCAN has no unique form for spins that can tilt. On 60 random magnets with small cells, in the DFT code but with smearing, older PAW data and coarser k-meshes, the spin–orbit part in its multicollinear form, which we trust less, differed from the projected form's by a median of 21%, and had the other sign for 6. In the projected form, second variation came within 10% of self-consistent runs for 56 of the 58 of those that had both."}, "notes": ["The anisotropy is for 0 K, and includes the dipolar energy.", "The remaining notes are on the crystal's structure and ground state.", "Without a U, r²SCAN can turn an insulating sulfide or selenide with moments into a metal, as r²SCAN did GaV₄S₈ in our tests, though most such metals had no gap in HSE06 either.", "r²SCAN can give a metal moments that are too large, or that the real one lacks, and can choose the wrong order."], "caution": "The crystal's structure or ground state is in some doubt; see the notes after the results.", "values": {"anisotropy_constant_MJ_per_m3": 0.0051, "anisotropy_energy_meV_per_magnetic_atom": 0.008, "easy_axis": "c", "direction_is_clear_of_the_k_point_error": true, "spin_magnetisation_T": 0.18}, "structure": {"cell": {"a": 7.101, "c": 17.364}, "sites": [["Zn", "6c", 0, 0, 0.3755], ["Mn", "3a", 0, 0, 0], ["Al", "9d", 0.5, 0, 0.5], ["S", "6c", 0, 0, 0.241], ["S", "18h", 0.1554, 0.8446, 0.0879]], "relaxed_in": "r²SCAN", "starting_structure": "a calculated one, made by putting other elements into a structure from the Materials Project or the Crystallography Open Database and relaxing it with the learned potential PET-OMat"}, "ground_state": {"method": "r²SCAN", "program": "dft", "energy_above_hull_meV_per_atom": 13, "magnetic_order": "ferromagnetic"}, "notes_on_the_results": {"notes": ["Spin–orbit coupling is added to the collinear state by second variation. In r²SCAN the spin moments within atomic spheres are Mn 3.78 μB.", "The easy axis is c. Spins at right angles to it, along a, cost 0.0080 meV per magnetic atom more, so K = 0.0051 MJ/m³, to within about 0.0007 from the k-points and how they are summed.", "In meV per magnetic atom, the energy along a less that along c is made of +0.0083 from spin–orbit coupling in second variation with smearing, −0.0011 from removing the smearing and +0.0008 from the dipolar fields between the atoms (without a sample's shape). Half the change in each element's spin–orbit energy is Zn +0.0115, Mn −0.0003, Al +0.0002, S −0.0036. That splits what two elements cause together equally between them, and would add up to the first part if second order were exact.", "Orbital moments projected on orthogonalised (Löwdin) atomic orbitals are all under 0.002 μB.", "The anisotropy field 2|K|/M would be 0.070 T and the hardness 0.43, but no field, magnetic hardness or energy product is given as a value where μ₀M is under 0.2 T.", "The dipolar part is summed over the spin density of the run without spin–orbit coupling. It leaves out each atom's field on itself, taking an atom to be all the points that lie nearest to it. With touching spheres as the atoms, it would be −0.0007 meV per magnetic atom, in place of +0.0008.", "In its projected form, r²SCAN sees the spin density only along the direction that is being tested, so a tilt of the spins away from that direction has no exchange field.", "The finest k-mesh has 1,944 points. The directions' energies are summed on it by tetrahedra, which have no smearing but converge more slowly with the k-mesh. The density, the spin and orbital moments and the elements' shares have a Gaussian smearing of 0.1 eV. The PAW data and the cutoff, of 528 eV, are the defaults of the DFT code.", "The remaining notes are on the crystal's structure and ground state.", "The Mn ions lie on a symmetry axis and, by a rough count from the net moment, may have their d level partly filled. Uniform strains that split it led to no clearly lower state, but no run started from a Jahn–Teller distortion that alternates from ion to ion. So r²SCAN could have missed a gap that needs such a distortion, or an order of the orbitals or charges.", "The ground state's Fermi level lies about 0.4 eV below a gap of about 0.4 eV, with 1 hole between them for every 14 atoms."]}, "run_times": {"this_property": ["r²SCAN single point (14 atoms, 243 k-points, spin-polarised): 47 s on 4 vCPUs (Intel Xeon).", "NumPy and SciPy, dipolar sum over the spin density: 22 s on 4 vCPUs (Intel Xeon).", "r²SCAN single point with force-theorem magnetic anisotropy, continued from the converged state (14 atoms, 243 k-points, 1,944-point k-mesh for the non-self-consistent bands, spin-polarised): 6.6 min on 4 vCPUs (Intel Xeon).", "Together these used 31 vCPU-minutes."]}}